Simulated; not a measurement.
{"formula": "Ca2AgIn", "space_group": "Pmma", "property": "relaxed structure and formation energy", "method": {"name": "r²SCAN", "program": "dft", "known_error": "On alloys and other crystals with few anions or none in our tests, it missed measured formation enthalpies by 0.05 eV per atom and volumes by 1.5% on average. Its competing phases and elements may have used one too. Put on one zero, their energies agreed within 0.13 meV per atom in nine of ten, but about one magnetic run in fifty ended in another state."}, "notes": ["A learned potential took the relaxation's first steps, and DFT finished it. No distortion of lower symmetry was looked for, except any that an order of spins or orbitals brings, so the crystal may be unstable against one.", "The hull is built from a list of measured and predicted phases of these elements, in the same method. Most of those were relaxed by a learned potential and then loosely by DFT, which in a few left the potential's cell as it was.", "In our tests the cohesive energies of 22 transition metals missed by 0.4 eV per atom on average, and a compound carries its elements' errors in proportion.", "The states at the Fermi level are averaged over about 0.1 eV.", "A label such as Ca1 counts that element's sites, in the structure's order.", "The formation energy is relative to fcc Ca, fcc Ag and tetragonal In.", "Our list of phases has no other structure of this formula, so none was compared."], "structure": {"cell": {"a": 5.318, "b": 3.761, "c": 10.65}, "sites": [["Ca", "2e", 0.25, 0, 0.1213], ["Ca", "2e", 0.25, 0, 0.6398], ["Ag", "2f", 0.25, 0.5, 0.8808], ["In", "2f", 0.25, 0.5, 0.3844]], "relaxed_in": "r²SCAN", "before_relaxation": {"source": "a calculated one from the Alexandria database", "space_group": "Pmma", "cell": {"a": 5.27, "b": 3.839, "c": 10.766}, "sites": [["Ca", "2e", 0.25, 0, 0.1226], ["Ca", "2e", 0.25, 0, 0.6421], ["Ag", "2f", 0.25, 0.5, 0.8849], ["In", "2f", 0.25, 0.5, 0.3897]]}}, "values": {"formation_energy_eV_per_atom": -0.427, "energy_above_hull_meV_per_atom": 19, "cohesive_energy_eV_per_atom": 2.79, "band_gap_eV": 0.0, "states_at_fermi_level_per_eV_per_atom": 0.57, "unenhanced_sommerfeld_coefficient_mJ_per_K2_per_mol_of_atoms": 1.35, "density_g_per_cm3": 4.72, "volume_Å3_per_atom": 26.62, "magnetic_order": "none", "dimensions_of_bonding": 3, "is_polar": false, "nearest_neighbours_Å": {"Ca–Ag": 3.18, "Ca–In": 3.27}, "neighbours": {"Ca1": "6 Ag (2 at 3.18 and 4 at 3.26 Å), 2 In at 3.37 Å and 6 Ca (2 at 3.68, 2 at 3.71 and 2 at 3.76 Å)", "Ca2": "2 Ag at 3.18 Å, 6 In (4 at 3.27 and 2 at 3.31 Å) and 4 Ca (2 at 3.68 and 2 at 3.76 Å)", "Ag": "8 Ca (4 at 3.18 and 4 at 3.26 Å) and 4 Ag (2 at 3.68 and 2 at 3.76 Å)", "In": "8 Ca (4 at 3.27, 2 at 3.31 and 2 at 3.37 Å) and 2 In at 3.62 Å"}, "shortest_distances_of_other_pairs_Å": {"Ag–In": 3.88}, "lowest_mixture_of_other_formulas": [{"formula": "CaAg", "space_group": "Cmcm", "share_of_atoms": 0.5, "formation_energy_eV_per_atom": -0.306, "structure_is_from": "the Materials Project"}, {"formula": "CaIn", "space_group": "I4/mmm", "share_of_atoms": 0.5, "formation_energy_eV_per_atom": -0.586, "structure_is_from": "the Materials Project"}], "energy_above_that_mixture_meV_per_atom": 19}, "notes_on_the_results": {"notes": ["The relaxed crystal is itself among the listed phases, one from Alexandria.", "No lower state came from starting with parallel or opposed spins."]}, "run_times": {"relaxation_and_ground_state": ["The learned potential PET-MAD, first guess at the structure, which DFT may not use (8 atoms): 17 s on 4 vCPUs (AMD EPYC).", "r²SCAN single point, 8 runs (8 atoms): from 10 s (160 k-points, light settings) to 31 s (160 k-points, spin-polarised, light settings) on 4 vCPUs (AMD EPYC), summing to 3.0 min.", "r²SCAN single point, 2 runs (16 atoms, 80 k-points, spin-polarised, light settings): 12 to 16 s each on 16 vCPUs (AMD EPYC).", "r²SCAN relaxation (8 atoms, 180 k-points, 4 steps): 9 s on 16 vCPUs (AMD EPYC).", "r²SCAN single point with band energies (8 atoms, 216 k-points, bands at 202 k-points): 11 s on 16 vCPUs (AMD EPYC).", "Together these used 26 vCPU-minutes."]}}